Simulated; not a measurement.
{"material": "amorphous Al₄₉P₃₀B₂₁ oxide", "nominal_atomic_percent": {"Al": 17.5, "B": 7.5, "O": 64.29, "P": 10.71}, "how_its_cells_were_made": "The learned potential PET-MAD-S 1.6 cooled 6 melts of about 101 atoms (starting temperature 3500 to 4500 K) at 97 to 120 K/ps, with its pressure corrected to DFT's, to 45% of their starting temperature, and then to 300 K in a few ps. VASP, in r²SCAN+rVV10 without spin, then relaxed each glass's atoms and volume at 0 K. Springs kept the hot anions from pairing. So fast a quench leaves more disorder than a real glass has, and the composition may really crystallise or unmix.", "cell": "Number 5 of 6. One cell's values scatter about the glass's.", "atoms_in_the_cell": {"Al": 17, "B": 8, "O": 65, "P": 11}, "structure": {"method": "A learned potential's quench, last relaxed in r²SCAN+rVV10 by our DFT code.", "cubic_cell_side_angstrom": 10.932, "positions_angstrom": {"Al": [[5.45, 3.41, 10.38], [2.08, 1.03, 10.33], [0.3, 10.68, 2.94], [10.18, 6.43, 5.32], [3.55, 4.88, 8.37], [0.63, 0.07, 8.4], [2.05, 2.32, 7.16], [1.91, 6.75, 4.09], [7.77, 4.27, 5.21], [6.37, 7.7, 4.01], [7.22, 10.7, 6.98], [0.85, 8.99, 0.1], [3.87, 0.08, 2.64], [3.4, 4.25, 1.8], [10.21, 8.13, 2.74], [0.42, 4.81, 7.88], [8.34, 4.53, 0.12]], "B": [[5.83, 5.06, 3.35], [4.65, 10.64, 5.48], [0.54, 0.41, 5.41], [1.29, 4.41, 5.34], [7.27, 2.89, 7.63], [4.84, 2.6, 7.63], [8.34, 9.97, 3.83], [8.09, 6.07, 2.38]], "O": [[4.7, 3.57, 8.69], [6.92, 10.5, 8.69], [3.57, 6.06, 9.66], [0.44, 9.21, 1.83], [7.48, 8.99, 4.02], [8.98, 7.68, 8.49], [2.01, 4.13, 8.1], [5.07, 8.23, 2.99], [0.07, 1.47, 2.44], [2.44, 5.53, 0.92], [10.39, 8.06, 10.49], [10.28, 1.03, 4.94], [4.48, 10.09, 8.66], [0.12, 6.27, 8.81], [3.8, 2.23, 6.91], [5.85, 10.47, 6.01], [4.1, 5.7, 6.89], [1.11, 10.55, 4.5], [4.34, 0.05, 4.24], [1.05, 10.52, 10.25], [9.63, 9.74, 3.38], [3.48, 9.54, 1.7], [5.73, 10.16, 10.8], [9.05, 5.97, 10.28], [7.57, 3.95, 6.9], [4.05, 8.08, 7.41], [1.89, 5.06, 4.33], [2.1, 3.21, 2.55], [9.43, 3.19, 10.53], [0.96, 0.73, 6.66], [3.71, 0.64, 10.71], [8.06, 2.4, 8.66], [1.88, 1.43, 8.69], [6.11, 2.13, 7.44], [10.36, 9.72, 7.99], [1.36, 2.21, 0.43], [6.07, 8.14, 9.33], [8.04, 0.39, 4.06], [10.22, 3.55, 8.17], [6.28, 4.27, 4.31], [8.71, 5.7, 4.96], [4.14, 3.42, 0.52], [2.06, 9.53, 8.12], [2.95, 7.37, 5.37], [8.86, 7.19, 2.31], [2.05, 7.75, 10.71], [2.28, 0.72, 2.25], [5.99, 1.69, 10.44], [8.35, 4.89, 1.83], [8.24, 9.26, 6.71], [10.19, 1.22, 9.07], [6.78, 6.23, 3.04], [8.31, 1.04, 6.43], [0.38, 5.28, 6.14], [4.63, 5.07, 2.76], [8.58, 2.78, 4.61], [2.67, 7.45, 2.72], [4.23, 7.3, 0.81], [3.53, 10.28, 6.3], [1.41, 3.15, 5.74], [6.78, 4.42, 10.46], [5.23, 0.75, 1.74], [5.48, 7.25, 5.49], [0.19, 7.19, 3.96], [10.23, 7.84, 6.35]], "P": [[4.16, 7.05, 6.22], [9.9, 6.95, 9.57], [3.45, 9.53, 7.62], [9.53, 2.57, 9.14], [8.79, 1.36, 5.02], [5.9, 9.58, 9.33], [5.15, 0.68, 0.23], [1.43, 2.0, 1.93], [9.48, 8.69, 7.36], [3.87, 8.13, 2.11], [3.0, 6.6, 0.02]]}}, "density": {"method": "The volume that VASP's r²SCAN+rVV10 gave after the learned potential's quench.", "known_error": "It was 4% from the measured density (root mean square) in 45 oxide glasses and dense films.", "g_per_cm3": 2.45}, "thermal_conductivity": {"method": "Calculated by the harmonic theory of Allen and Feldman, in r²SCAN+rVV10 without spin, by our plane-wave PAW DFT code. That relaxed the cell's atoms again at its volume, to 0.003 eV/Å, and found its force constants by perturbation theory, at 500 eV and Γ. They were interpolated to 4×4×4 wavevectors, with the long-ranged forces of the Born charges. A mode's diffusivity sums its couplings to the others by the heat flux, and we gave that sum's delta function a Gaussian's standard deviation of 1.6 meV, which is four spacings of the lower half of the modes. The modes have Bose–Einstein statistics, and the structure is frozen at every temperature. Anharmonicity, the long free paths of sound waves, any electrons' heat and a film's interfaces are left out.", "known_error": "It usually reads low, and it failed its check on films. For about 55 bulk oxide glasses at room temperature, it gave a median 0.8 of the measured value, and 0.65 to 1.1 for eight in ten. About a quarter of those were measured as diffusivities, which we multiplied by our own heat capacities. For 19 oxide and nitride films the median was 0.8 too, but that range was 0.5 to 1.6, and it predicted the changes between one laboratory's films no better than assuming none. In–Zn and In–Ga–Zn oxides read 0.45 to 0.75, and no oxide of Hf or Zr could be checked. Other temperatures are nearly unchecked, and the cold values can be much lower still, as Si₃N₄'s was at 100 K.", "at_300_k_w_per_m_k": 0.808, "along_x_y_and_z_at_300_k_w_per_m_k": [0.779, 0.888, 0.758], "by_temperature_w_per_m_k": {"100 K": 0.4, "150 K": 0.555, "200 K": 0.667, "250 K": 0.748, "300 K": 0.808, "400 K": 0.89, "500 K": 0.942, "600 K": 0.975}}, "dielectric_response": {"method": "Perturbation theory in r²SCAN+rVV10 by our DFT code, on a shifted 2×2×2 mesh, with the ions' part from the harmonic modes at Γ. One soft mode can dominate that part in a cell.", "known_error": "These weren't themselves checked against measurements. In 356 oxide cells both constants were a median 2% above those of a method in VASP, whose static constant erred by about 25% against measured oxides. That one was 1.6 to 1.8 times too high for five of nine films with much La or Zr, and only 0.4 to 0.6 of the four highest measured constants, those of Nb₂O₅, SrTa₂O₆, LaLuO₃ and a bismuth borate.", "electronic_dielectric_constant": 2.33, "static_dielectric_constant": 5.3, "mean_born_charges_e": {"Al": 2.81, "B": 2.21, "O": -1.6, "P": 3.48}}, "run_times": ["r²SCAN+rVV10 relaxation, perturbation theory with a field and Allen–Feldman sums in our DFT code (101 atoms): 410 s on 16 vCPUs (AMD EPYC)."]}